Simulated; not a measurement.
{"series": "The residual resistivity of PtAl2 (fluorite) as it loses its order", "what_changes": "the long-range chemical order, and lastly the lattice", "about": "These values are gathered from the members' own records, and the series may have further members that aren't given here. A pair of members is compared in the methods that have both. The methods disagree on it if two put it in opposite orders, each by more than any stated margin, and it's otherwise too close to tell if one is within that margin. Signs are counted likewise. A percentage is null where the mean size is within the margin. Agreement between methods doesn't show that they're right.", "quantities": [{"quantity": "the residual resistivity, in µΩ·cm", "methods_and_checks": [{"for": ["an order of 0.74", "an order of 0.00"], "about": "The Kubo–Greenwood formula on plane-wave DFT in VASP, with our own extrapolation from an added scattering rate η to none, in three random supercells of about 200 sites, with their atoms at rest after relaxations by a learned potential and then PBEsol. The cells' scatter leaves a value unsure by several per cent or more, in all the methods alike, so close members' order is unsure. We didn't calculate whether a crystal would hold so much disorder. We compared about 680 of our results with about 3 defects for each 100 sites, in PBEsol, with the dilute limit by another method and program, which they needn't match exactly. In hosts with ample carriers, about 530 defects with no spin gave a median of 0.99 times that limit, with four fifths between 0.78 and 1.22 times, and all between 0.3 and 2.5. Another 70 weak scatterers, whose limit is under 5 µΩ·cm, gave 0.8 to 2.3 times, and 34 that were run with spin 0.2 to 1.9. In semimetals and other hosts with few carriers, 46 gave 0.1 to 3.3 times. That leaves out the cases that we call unresolved and ten whose guests lay in another place, and no larger amount was compared. The functionals share these errors, so their spread is no bound on them. This method narrowly passed its lab check on crystals. r²SCAN (or PBEsol, for three with moments) was off by a factor of 1.32 on average, where our limit for passing is 1.35, against the measured residual resistivities of 21 crystals with 2 to 26% of vacancies or solutes. It gave 0.6 to 1.3 times the measured value, but 3.5 times for one nitride whose perfect crystal is unstable. It put in the right order all ten pairs that differ only in amount, and whose measured values differ by over 20%. None had interstitials or exchanged atoms, and none was of NiAl, TiN, Ru, Mo, Rh or Ir."}, {"for": ["amorphous"], "about": "The Kubo–Greenwood formula on plane-wave DFT in VASP, with our own extrapolation from an added scattering rate η to none, in three glasses of about 140 atoms that a learned potential quenched, with their atoms at rest after relaxations by a learned potential and then PBEsol. The cells' scatter leaves a value unsure by several per cent or more, in all the methods alike, so close members' order is unsure. We haven't tested the size of the glass's cell, or the speed of its quench. This method missed its lab check on glasses. r²SCAN (or PBEsol, for one with moments) was off by a factor of 1.5 on average, where our limit for passing is 1.35, against the measured resistivities of 14 amorphous alloys of transition metals with Si, Al or N. It was too low for 12 of them, and sevenfold too low for the richest in Si. It also put two of Ti with Si in the wrong order, among three pairs that differ only in composition. All were of two elements, only one had N, and none had Cu, Ru, Rh, Ir, B, C, O or two transition metals."}], "members": [{"member": "an order of 0.74", "note": "Spin–orbit coupling, which these values lack, raised the resistivity of a lone defect of their sort by 17% in our other runs.", "r²SCAN": 44.2, "PBEsol": 42.4, "LDA": 42.3}, {"member": "an order of 0.00", "note": "In the relaxation up to 93% of a cell's atoms on sites moved by over 0.6 Å, so the lattice has partly rebuilt itself, and the name says only how it began. A cell changed its shape by 9%, which a film's surroundings might not allow.", "r²SCAN": 155.0, "PBEsol": 145.0, "LDA": 144.0}, {"member": "amorphous", "r²SCAN": 163.0, "PBEsol": 152.0, "LDA": 151.0}], "agreement": {"margin": 2.0, "all methods": {"on_each_member's_sign": {"agree": 3, "disagree": 0}, "on_each_pair's_order": {"agree": 3, "disagree": 0}}, "PBEsol against r²SCAN": {"on_each_member's_sign": {"agree": 3, "disagree": 0}, "on_each_pair's_order": {"agree": 3, "disagree": 0}, "mean_difference": -7.6, "mean_absolute_difference_as_percent_of_the_mean_size": 6.3, "mean_absolute_difference_in_changes_between_members_as_percent_of_their_mean_size": 7.7}, "LDA against r²SCAN": {"on_each_member's_sign": {"agree": 3, "disagree": 0}, "on_each_pair's_order": {"agree": 3, "disagree": 0}, "mean_difference": -8.3, "mean_absolute_difference_as_percent_of_the_mean_size": 6.9, "mean_absolute_difference_in_changes_between_members_as_percent_of_their_mean_size": 8.5}}}]}